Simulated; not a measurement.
{"formula": "BiSb3Te6", "space_group": "P2_1/m", "property": "point defect", "of": {"defect": "Sb vacancy", "site": ["Sb", "2e", 0.5819, 0.25, 0.6393]}, "method": {"name": "r²SCAN+rVV10 supercell at one k-point, searched from several starting structures in PBEsol, corrected for its size, and set against HSE06's band edges", "program": "VASP 6.6.1, with our DFT code for the band edges and the permittivity, and pydefect 0.10.1 for the correction"}, "notes": ["Charges from +1 to −3 were calculated, in a supercell of 60 atoms whose images lie 12.6 Å apart. There, at one mean-value k-point, away from Γ, VASP relaxed 35 defect structures with PBEsol, and then, with r²SCAN+rVV10, the best at each charge that the defect held. A relaxation stops, often at its first step in the second functional, once it is predicted to gain under 4 meV more in the first or 8 meV in the second, and that gain is counted. One that runs out of steps may have up to 50 meV left. The size correction (after Kumagai and Oba) uses a static permittivity taken as 32 to 85 by axis. In our DFT code's perturbation theory with r²SCAN a polar vibration is too near zero in frequency to fix the permittivity, and that vibration is taken as real and very soft. Of three sites it is on the one that is lowest at a charge of −3, by 0.26 and 0.94 eV in PBEsol. Its other charges were started only there, and on another site its levels may differ.", "At a charge of −1 or above, the vacancy's holes can bond the anions around it in many ways. So further starting structures brought those anions together, or moved one towards the empty site. The most promising new structures, if any, were also relaxed in r²SCAN+rVV10, and count where it finds them clearly lower. A still lower one isn't ruled out.", "The remaining notes are on the crystal's structure and ground state.", "Without spin–orbit coupling, the gap in r²SCAN+rVV10 of a compound of Pb, Bi or Po can be far wider than the real one, as it is in PbTe and Bi₂Te₃.", "With spin–orbit coupling a gap in r²SCAN+rVV10 is usually too narrow, so it needn't be nearer the real one than the gap without."], "caution": "Some of these results are doubtful; see the notes after them.", "values": {"host_band_gap_eV": 0.61, "stable_charges": [1, -3], "further_charges_may_be_stable": true, "transition_levels": [{"charges": "+1/-3", "above_valence_band_eV": 0.04, "below_conduction_band_eV": 0.57}], "formation_energy_with_fermi_level_at_valence_band_top_eV": {"+1": 0.84, "-1": 0.95, "-3": 1.02}, "formation_energy_with_fermi_level_in_mid_gap_eV": 0.1, "growth_for_these_energies": {"favours_the_defect": "most", "chemical_potentials_from_elements_at_0_K_eV": {"Sb": -0.32}, "in_equilibrium_with": ["the phases into which the crystal would decompose, in its place", "elemental Te", "solid Sb₂Te₃ from the Materials Project"]}, "opposite_growth": {"chemical_potentials_from_elements_at_0_K_eV": {"Sb": -0.02}, "in_equilibrium_with": ["the phases into which the crystal would decompose, in its place", "solid Sb₂Te₃ from the Materials Project", "solid Sb₈Te₉"], "adds_to_formation_energy_eV": 0.3}}, "structure": {"cell": {"a": 12.607, "b": 4.279, "c": 13.454, "beta": 106.85}, "sites": [["Bi", "2e", 0.1698, 0.25, 0.4765], ["Sb", "2e", 0.3565, 0.25, 0.9419], ["Sb", "2e", 0.5819, 0.25, 0.6393], ["Sb", "2e", 0.9349, 0.25, 0.1613], ["Te", "2e", 0.1313, 0.25, 0.9904], ["Te", "2e", 0.2493, 0.25, 0.2864], ["Te", "2e", 0.5726, 0.25, 0.8914], ["Te", "2e", 0.6163, 0.25, 0.4386], ["Te", "2e", 0.7408, 0.25, 0.226], ["Te", "2e", 0.9927, 0.25, 0.6297]], "relaxed_in": "r²SCAN+rVV10", "starting_structure": "a calculated one from the Alexandria database"}, "ground_state": {"method": "r²SCAN+rVV10", "program": "our DFT code", "energy_above_hull_meV_per_atom": 38, "magnetic_order": "none"}, "notes_on_the_results": {"notes": ["Aligned by the mean electrostatic potential, HSE06's valence-band top lies 0.12 eV below r²SCAN+rVV10's, and its conduction-band bottom 0.08 eV above r²SCAN+rVV10's, whose gap is 0.41 eV with the supercell's settings. Spin–orbit coupling is left out, and may narrow that gap by up to about 1 eV. Unless it is said below, a deep level stays put while those edges move, so its depth changes by that edge's shift.", "The level (+1/−3) takes more than one electron at once, but there the charge 0 lies 0.06 eV higher by a hydrogen-like estimate, −1 lies 0.02 eV higher and −2 lies 0.03 eV higher by a hydrogen-like estimate, so near that a negative U isn't shown.", "At a charge of −3, its 6 nearest Te (at first 2.86 to 3.43 Å away) move by under 0.05 Å on average. At a charge of +1, one Te atom nearby moves 2.6 Å, into the empty site, and then has 4 Te at 2.95 to 3.11 Å.", "At a charge of −1 it or the atoms near it can rearrange, but the best such structure that was found misses being stable by 0.02 eV where it comes nearest: its 6 nearest Te (at first 2.86 to 3.43 Å away) move by up to 0.2 Å outwards and 0.9 Å inwards, and two Te have formed a bond of 2.79 Å.", "These energies put the crystal 34 meV per atom above its competing phases of other formulas, so it is taken as level with them, which narrows the chemical potentials' range or fixes them.", "With the Fermi level less than 0.27 eV below the conduction-band bottom its energy is below zero, so it would form until it had pushed the Fermi level back.", "The level (+1/−3) lies so near the valence-band top that the charge +1 may not be stable. At a charge of +1 it has in effect become Te on Sb's site beside a vacancy of Te. No barrier to that change was calculated, so a plain vacancy may persist, with other levels. Only the nearest neighbours are listed, so longer bonds may be left out.", "The remaining notes are on the crystal's structure and ground state.", "The crystal lies 38 meV per atom above another structure of this formula, one from the Materials Project in space group Cm."], "on_the_method": {"known_error": "This sort of defect wasn't checked systematically, but donors' levels deeper than 0.1 eV were 0.4 eV from measured ones on average, and anion vacancies' 0.6 eV; formation energies were 0.5 eV off for Schottky and Frenkel pairs, nearly all in halides, and a like calculation of neutral oxygen vacancies was 0.8 eV off."}}, "run_times": {"this_property": ["Our DFT code, r²SCAN single point (20 atoms, 18 k-points): 16 s on 4 vCPUs (AMD EPYC).", "Our DFT code, r²SCAN single point (20 atoms, 56 k-points): 16 s on 16 vCPUs (AMD EPYC).", "Our DFT code, r²SCAN single point with band energies, 5 runs (20 atoms, 36 k-points): from 13 s (bands at 11 k-points) to 41 s (bands at 80 k-points) on 16 vCPUs (AMD EPYC), summing to 1.9 min.", "Our DFT code, HSE06 single point with band energies (20 atoms, 18 k-points, bands at 6 k-points): 5.4 min on 32 vCPUs (AMD EPYC).", "Our DFT code, r²SCAN single point with band energies (20 atoms, 36 k-points, bands at 4 k-points): 11 s on 16 vCPUs (AMD EPYC).", "Our DFT code, r²SCAN DFPT Γ-point phonons, permittivity and Born charges with their ground state (20 atoms, 56 k-points, 336-point k-mesh for the density and further k-points of its own for the field's response): 11 min on 32 vCPUs (AMD EPYC).", "Our DFT code, r²SCAN DFPT Γ-point phonons with their ground state (20 atoms, 224 k-points): 18 min on 16 vCPUs (AMD EPYC).", "pydefect, finite-size charge corrections, 40 runs: 2 to 4 s each on 4 vCPUs, summing to 1.7 min.", "Its runs, timed or not, include those on the perfect crystal, and any on an element, but not those behind its hull of competing phases."]}}